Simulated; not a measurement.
{"formula": "TlAcOBr2", "space_group": "P4/nmm", "property": "refractive index and optical absorption", "method": {"name": "r²SCAN+rVV10 by independent particles, moved to HSE06's gap, without excitons, local fields, phonons or spin–orbit coupling", "program": "dft", "known_error": "In our tests on 54 crystals with direct gaps over 1.2 eV, it missed the refractive index measured below the gap by 3% on average, while Abbe numbers were about a quarter too high, and absorption near the edge was often only half the measured."}, "notes": ["Local fields would lower the index and the absorption most for light polarised perpendicular to its layers. In our tests on four layered semiconductors, that index less the one within the layers was 0.2 to 0.6 too high, so a large birefringence may be half the real one, and a small one many times too small or of the wrong sign. If p, d or f levels of Tl form a band edge, spin–orbit coupling mixes them, which can brighten a weak or forbidden transition, though not one that parity forbids, and can shrink the spread between polarisations.", "The onsets share the error of HSE06's gap. In our tests on 150 semiconductors to which it gave 1 to 4 eV, HSE06 missed the measured gap by 0.3 eV on average, and was up to about 1 eV too narrow in ionic ones.", "In our tests on five halides of Tl or Pb, HSE06's gap with the coupling was 0.4 to 1.0 eV narrower than the measured one.", "The remaining notes are on the crystal's structure and ground state.", "The gap in r²SCAN+rVV10 is typically 20 to 30% too narrow, by our tests."], "values": {"refractive_index_at_long_wavelengths": 2.02, "electronic_permittivity": 4.09, "refractive_index_at_589_nm": 2.1, "refractive_index_at_589_nm_by_polarisation": {"across c": 2.14, "along c": 2.0}, "birefringence_at_long_wavelengths": 0.118, "birefringence_at_589_nm": 0.143, "abbe_number": 18, "onset_of_direct_absorption_at_1_per_μm_eV": 3.58, "onset_above_band_gap_eV": 0.82, "onset_of_direct_absorption_at_10_per_μm_eV": 3.91, "direct_absorption_at_589_nm_per_μm": 0, "efficiency_of_an_ideal_solar_cell_0.5_μm_thick_by_direct_absorption_percent": 1.0}, "structure": {"origin_choice": 2, "cell": {"a": 4.283, "c": 17.038}, "sites": [["Tl", "2c", 0.25, 0.25, 0.3819], ["Ac", "2c", 0.25, 0.25, 0.9268], ["O", "2a", 0.75, 0.25, 0], ["Br", "2c", 0.25, 0.25, 0.1648], ["Br", "2c", 0.25, 0.25, 0.5699]], "relaxed_in": "r²SCAN+rVV10", "starting_structure": "a calculated one from the Alexandria database"}, "ground_state": {"method": "r²SCAN+rVV10", "program": "dft", "energy_above_hull_meV_per_atom": 96, "magnetic_order": "none"}, "notes_on_the_results": {"notes": ["Every transition is moved up by 0.48 eV, which makes the least direct gap 2.94 eV, as in HSE06. The band gap in HSE06 is 2.76 eV, and without phonons nothing is absorbed between the two.", "The transition across r²SCAN+rVV10's least direct gap, at Z, is forbidden or nearly so: its Kane energy 2|p|²/m is under 0.01 eV. The first transition at that point whose mean Kane energy is 1 eV or more lies 1.99 eV higher.", "Direct absorption that is under 1 per μm, but can still matter in a thick piece, begins at the least direct gap of 2.94 eV.", "Some polarisation reaches 1 per μm at 3.57 eV, and at 3.76 eV all of them do, a spread of 0.19 eV. By axis, it is first reached at 3.57 eV across c and 3.76 eV along c.", "Up to 10 eV, the mean ε₂, smoothed by 0.1 eV, has peaks of 1.5 at 4.0 eV, 4.5 at 5.9 eV, 4.9 at 7.1 eV and 5.3 at 8.7 eV.", "Sunlight (AM1.5G) offers 3.5 mA/cm² above the band gap of 2.76 eV, of which a film 500 nm thick on a mirror, with no reflection at its front, absorbs 0.4 by direct transitions. With only the radiative loss of a perfect absorber with that gap, a film's efficiency would be 1.0%."]}, "run_times": {"this_property": ["HSE06 single point with band energies (10 atoms, 36 k-points, bands at 3 k-points): 33 s on 16 vCPUs (Intel Xeon).", "r²SCAN+rVV10 single point with independent-particle optics, 2 runs (10 atoms, 50 k-points): 40 s (1 k-point for the optics, 44 empty bands) and 4.8 min (79 empty bands, k·p interpolation between the k-points) on 4 vCPUs (Intel Xeon).", "Together these used 30 vCPU-minutes."]}}